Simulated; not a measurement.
{"formula": "AgF2", "space_group": "Pbca", "property": "refractive index and optical absorption", "method": {"name": "r²SCAN by independent particles, moved to HSE06's gap, without excitons, local fields, phonons or spin–orbit coupling", "program": "dft", "known_error": "We have no test on magnets, and in our tests on 54 other crystals with direct gaps over 1.2 eV, it missed the refractive index measured below the gap by 3% on average."}, "notes": ["The onsets share the error of HSE06's gap. We have no test on such magnets, and in our tests on 44 magnetic insulators of 3d metals HSE06 missed the measured gap by 0.7 eV on average.", "Coordinates of k are in the reciprocal axes of the conventional cell.", "The remaining notes are on the crystal's structure and ground state.", "r²SCAN can choose the wrong magnetic order, or give one to a crystal that really has none."], "caution": "Some of these results are doubtful; see the notes after them.", "structure": {"cell": {"a": 5.145, "b": 5.622, "c": 5.782}, "sites": [["Ag", "4a", 0, 0, 0], ["F", "8c", 0.1872, 0.1978, 0.37]], "relaxed_in": "r²SCAN", "starting_structure": "a measured one from the Crystallography Open Database"}, "values": {"refractive_index_at_long_wavelengths": 2.15, "electronic_permittivity": 4.63, "refractive_index_at_589_nm": 2.52, "refractive_index_at_589_nm_by_polarisation": {"along a": 2.69, "along b": 2.91, "along c": 1.81}, "birefringence_at_long_wavelengths": 0.694, "birefringence_at_589_nm": 1.102, "abbe_number": null, "onset_of_direct_absorption_at_1_per_μm_eV": 2.68, "onset_above_band_gap_eV": 0.1, "onset_of_direct_absorption_at_10_per_μm_eV": 2.71, "direct_absorption_at_589_nm_per_μm": 0, "efficiency_of_an_ideal_solar_cell_0.5_μm_thick_by_direct_absorption_percent": 8.8}, "ground_state": {"method": "r²SCAN", "program": "dft", "energy_above_hull_meV_per_atom": 0, "magnetic_order": "antiferromagnetic"}, "notes_on_the_results": {"notes": ["Every transition is moved up by 1.78 eV, which makes the least direct gap 2.68 eV, as in HSE06. The band gap in HSE06 is 2.58 eV, and without phonons nothing is absorbed between the two.", "The transition across r²SCAN's least direct gap, at a point near k = (0.35, 0.4, 0.31), is weak: its Kane energy 2|p|²/m is 0.04 eV, as a mean over polarisations (0.01 along a, 0.10 along b and 0.00 along c). No transition at that point up to 3.0 eV higher has a mean Kane energy of 1 eV. But absorption is strong just above that gap, so the transition across the least direct gap doesn't describe the edge.", "The polarisations' onsets lie close together: their spread, from where one reaches 1 per μm to where all do, is 0.01 eV.", "Up to 10 eV, the mean ε₂, smoothed, has 5 peaks, of which the lowest in energy and the most prominent are 14 at 2.9 eV, 5.2 at 3.7 eV, 2.9 at 4.7 eV and 1.9 at 6.8 eV.", "The mean index rises by 0.6635 from 656 to 486 nm, for an Abbe number of 2.3, which doesn't count, since the crystal absorbs at or near those wavelengths.", "Sunlight (AM1.5G) offers 5.3 mA/cm² above the band gap of 2.58 eV, of which a film 500 nm thick on a mirror, with no reflection at its front, absorbs 4.2. With only the radiative loss of a perfect absorber with that gap, a film's efficiency would be 8.8%. That is as uncertain as the absorption near the edge.", "The shift exceeds the gap that it corrects, so the strength of the absorption near the edge is uncertain. Where that absorption is strong, the index is uncertain too, even at long wavelengths. In a magnet one shift for all transitions is crude, and those within an ion's own shell, which colour many such crystals, are missing.", "The remaining notes are on the crystal's structure and ground state.", "Without a U, the gap in r²SCAN of a compound with moments on an open d shell can be several times too narrow."]}, "run_times": {"this_property": ["HSE06 single point with band energies (12 atoms, 54 k-points, bands at 7 k-points, spin-polarised): 3.6 min on 16 vCPUs (AMD EPYC).", "r²SCAN single point with independent-particle optics, 2 runs (12 atoms, 240 k-points, spin-polarised): 14 s (1 k-point for the optics, 16 empty bands) and 7.8 min (37 empty bands) on 16 vCPUs.", "Together these used 3.1 vCPU-hours."]}}